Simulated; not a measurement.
{"formula": "FeAuO4", "space_group": "I4_1md", "property": "lattice thermal conductivity", "of": {"temperature_K": 600}, "method": {"name": "the phonons' Boltzmann equation with three-phonon, four-phonon and isotope scattering but none by spins, and wave-like tunnelling between branches, on forces from r²SCAN+U", "program": "The DFT code, phono3py 4.13 and FourPhonon 1.3, with our own scripts for the force constants", "known_error": "In our test of r²SCAN near 300 K on 44 crystals that are bonded in three dimensions, it lay typically 13% above single crystals' measured values and 50% above polycrystals', and one in ten was off by a factor of 2. None of those was a metal or a magnet, or held hydrogen."}, "notes": ["The crystal is taken as perfectly ordered, and any mixing of its elements on one kind of site, as in a solid solution, would usually lower the conductivity, and greatly if their masses differ widely.", "The conductivity is a mean over directions, for the perfect lattice as it is at 0 K, whether or not that survives to this temperature.", "The force constants were fitted to the forces in 118 randomly displaced supercells, with Born charges found by perturbation theory with PBEsol+U, on the crystal as relaxed in that, with a U of 3.5 eV on Fe.", "The forces are those of the antiferromagnetic state that was calculated, at 0 K. Heat that the spins carry is left out, and so is their scattering of phonons. That scattering would lower the lattice's part, above all where the spins are disordered. In our test at 300 K, MnF₂, MnO and MnTe, and NiO and Fe₂O₃ with a U, came out at 0.7 to 1.4 times their measured conductivities, but Cr₂O₃ at 3.4 times.", "The strongest bonds set the cubic forces' share, which says little of a loosely held atom.", "The carriers' medians are weighted by the heat that each mode carries, and that of the free path needn't be the product of the other two. These medians follow whichever modes still carry the heat, so more scattering can raise them.", "Branches are counted from the lowest at each wavevector.", "The phonons' mesh has 686 wavevectors, and a listed mode's share of the heat is that of all its equivalent wavevectors together. The modes nearest Γ also stand for the longer waves that the mesh misses, so their shares, and those of the lowest frequencies, depend on the mesh. The four-phonon rates are sampled at random, so the lifetime and share of a mode that is scattered mostly that way can be far off.", "Tunnelling between branches is in the conductivity, and is left out of the shares of the heat and of the medians.", "An element's sites are numbered in the order in which the structure lists them.", "The heat capacity and the diffusivity too are the vibrations' alone.", "Wavevectors q are in the reciprocal axes of the conventional cell.", "The values leave out spin–orbit coupling.", "The remaining notes are on the crystal's structure and ground state.", "In our tests on oxides, the gap in r²SCAN with a U missed measured ones by 0.5 eV on average, and was about as often too wide as too narrow.", "r²SCAN+U can choose the wrong magnetic order, or give one to a crystal that really has none."], "structure": {"cell": {"a": 6.439, "c": 6.305}, "sites": [["Fe", "4a", 0, 0, 0], ["Au", "4a", 0, 0, 0.4829], ["O", "8b", 0, 0.1903, 0.7416], ["O", "8b", 0, 0.1949, 0.2386]], "relaxed_in": "r²SCAN+U (U = 2.5 eV on Fe)", "starting_structure": "a calculated one from the Alexandria database"}, "values": {"conductivity_W_per_m_K": 6.6, "conductivity_by_axis_W_per_m_K": {"a": 6.3, "b": 6.3, "c": 7.2}, "isotopically_pure_conductivity_W_per_m_K": 6.6, "conductivity_in_100_nm_grains_W_per_m_K": 5.0, "conductivity_by_axis_within_one_100_nm_grain_W_per_m_K": {"a": 4.9, "b": 4.9, "c": 5.1}, "frequency_below_which_heat_is_carried_in_100_nm_grains_cm-1": {"50%": 88, "90%": 180}, "percent_of_heat_by_the_lowest_three_branches_in_100_nm_grains": 70, "lattice_thermal_diffusivity_mm2_per_s": 1.9, "isochoric_heat_capacity_MJ_per_m3_K": 3.51, "heat_carriers": {"median_free_path_nm": 25, "median_speed_km_per_s": 3.2, "median_lifetime_ps": 6.5, "percent_of_heat_capacity_that_carries_half_the_heat": 1.2}, "frequency_below_which_heat_is_carried_cm-1": {"50%": 76, "90%": 158}, "percent_of_heat_by_frequency_cm-1": {"0 to 50": 21, "50 to 75": 27, "75 to 100": 20, "100 to 125": 12, "125 to 150": 9, "150 to 175": 4, "175 to 200": 2, "200 to 225": 1, "over 225": 5}, "percent_of_heat_by_branch": {"1": 36, "2": 29, "3": 11, "4": 9, "5": 2, "6": 3, "7 to 36": 10}, "modes_that_carry_the_most_heat": [{"branch": 2, "at": "q = (1/7, 0, 0)", "equivalent_wavevectors": 4, "frequency_cm-1": 26, "speed_km_per_s": 3.5, "lifetime_ps": 72, "percent_of_heat": 4.8}, {"branch": 3, "at": "q = (1/7, 0, 1/7)", "equivalent_wavevectors": 8, "frequency_cm-1": 70, "speed_km_per_s": 6.3, "lifetime_ps": 7.6, "percent_of_heat": 2.9}, {"branch": 1, "at": "q = (1/7, 0, 1/7)", "equivalent_wavevectors": 8, "frequency_cm-1": 29, "speed_km_per_s": 3.2, "lifetime_ps": 25, "percent_of_heat": 2.7}, {"branch": 2, "at": "q = (1/7, 0, 1/7)", "equivalent_wavevectors": 8, "frequency_cm-1": 40, "speed_km_per_s": 3.7, "lifetime_ps": 19, "percent_of_heat": 2.6}, {"branch": 3, "at": "q = (0, 0, 1/7)", "equivalent_wavevectors": 2, "frequency_cm-1": 53, "speed_km_per_s": 6.9, "lifetime_ps": 18, "percent_of_heat": 2.5}, {"branch": 2, "at": "q = (0, 0, 1/7)", "equivalent_wavevectors": 2, "frequency_cm-1": 25, "speed_km_per_s": 3.4, "lifetime_ps": 56, "percent_of_heat": 1.8}, {"branch": 1, "at": "q = (0, 0, 1/7)", "equivalent_wavevectors": 2, "frequency_cm-1": 25, "speed_km_per_s": 3.4, "lifetime_ps": 56, "percent_of_heat": 1.8}, {"branch": 1, "at": "q = (1/7, 1/7, 0)", "equivalent_wavevectors": 4, "frequency_cm-1": 36, "speed_km_per_s": 3.4, "lifetime_ps": 31, "percent_of_heat": 1.7}], "heat_capacity_weighted_anharmonic_linewidth_percent_of_frequency": 2.4, "cubic_forces_at_classical_thermal_displacements_percent_of_harmonic": 19, "four_phonon_percent_of_heat_carrying_phonons_scattering": 19, "tunnelling_percent_of_conductivity": 8}, "ground_state": {"method": "r²SCAN+U", "program": "dft", "energy_above_hull_meV_per_atom": 135, "magnetic_order": "antiferromagnetic"}, "notes_on_the_results": {"notes": ["The conductivity would be 31% higher without four-phonon scattering, and unchanged in the relaxation-time approximation.", "Our own correction for the longest sound waves, which phono3py's mesh samples poorly, gives 10% of the conductivity.", "The grains' walls are taken to scatter every phonon. The conductivity in grains includes 0.51 W/(m K) of tunnelling, which was calculated again with the walls' scattering added to the modes' widths. The values by axis within one grain include tunnelling.", "Tunnelling isn't calculated again for the mean values without four-phonon scattering and with one isotope of each element, but is held at 0.50 W/(m K).", "By the fitted force constants, the lowest optical mode at Γ is 62 cm⁻¹, moving the atoms mostly perpendicular to c, with 100% of its kinetic energy on O (57% on O1 and 43% on O2); and the lowest mode of the waves that double the cell, at q = (1/2, 0, 1/2), is 87 cm⁻¹, moving the atoms mostly perpendicular to c, with 62% of its kinetic energy on Au, 23% on O (13% on O2 and 11% on O1) and 14% on Fe. A mode can be low because its atoms are heavy, so these shares needn't show which atom is held most loosely.", "A separate calculation of its harmonic spectrum, by frozen waves, found no imaginary mode at its own wavevectors.", "The remaining notes are on the crystal's structure and ground state.", "The crystal's relaxation began in space group Fdd2 with 12 atoms in the primitive cell, and ended within 0.03 Å of the higher symmetry of space group I4_1md."]}, "run_times": {"this_property": ["Drawing of randomly displaced supercells: 2 s on 4 vCPUs (AMD EPYC).", "r²SCAN+U single point, 122 runs (spin-polarised): from 8 s (36 atoms, 12 k-points) to 1.7 min (60 atoms, 36 k-points) on 16 vCPUs, summing to 45 min.", "PBEsol+U single point, 5 runs (12 atoms, spin-polarised): from 5 s (36 k-points, light settings) to 22 s (288 k-points) on 4 vCPUs (AMD EPYC), summing to 50 s.", "PBEsol+U search for the lowest filling of the orbitals, 2 runs (12 atoms, 3×3×3 k-mesh, spin-polarised, light settings): 6 to 7 s each on 4 vCPUs (AMD EPYC).", "PBEsol+U relaxation, 2 runs (12 atoms, spin-polarised): 17 s (288 k-points, 2 steps) and 25 s (192 k-points, 7 steps) on 16 vCPUs (Intel Xeon).", "PBEsol+U single point with band energies, 3 runs (12 atoms, 288 k-points, spin-polarised): from 10 s (bands at 69 k-points) to 19 s (bands at 38 k-points) on 16 vCPUs, summing to 47 s.", "PBEsol+U DFPT permittivity and Born charges with their ground state (12 atoms, 288 k-points, 1,215-point k-mesh for the density and further k-points of its own for the field's response, spin-polarised): 2.8 min on 32 vCPUs (AMD EPYC).", "phono3py and FourPhonon, phonon Boltzmann transport with three-phonon scattering and randomly sampled four-phonon processes, after a fit of force constants to given forces (12 atoms, 686 three-phonon q-points): 2.8 min on 16 vCPUs (Intel Xeon).", "Together these used 15 vCPU-hours."]}}